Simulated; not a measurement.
{"formula": "Hf3Zr5N8", "space_group": "R-3m", "property": "plasma frequency and Fermi velocity", "method": {"name": "r²SCAN", "program": "The DFT code and BoltzTraP2 26.3.1", "known_error": "In our tests on 28 metals, its plasma frequencies missed the measured ones by 13% in the median and were mostly too high, most of all in the magnets Fe and FeSn, at 1.7 and 2.6 times the measured."}, "notes": ["BoltzTraP2 interpolated the bands from 5761 irreducible k-points. The sums over the Fermi surface are at 300 K, without spin–orbit coupling. The plasma frequency is Drude's, unscreened. All electrons are taken to have one mean free path λ, which isn't calculated. Correlations that make electrons heavier are left out."], "values": {"plasma_frequency_eV": 7.39, "rms_fermi_velocity_1e5_m_per_s": 8.87, "resistivity_times_mean_free_path_1e-16_ohm_m2": 8.32, "lowest_plasma_frequency_eV": 7.03, "highest_plasma_frequency_eV": 7.57, "resistivity_times_mean_free_path_along_best_axis_1e-16_ohm_m2": 8.03, "resistivity_times_mean_free_path_along_worst_axis_1e-16_ohm_m2": 8.96}, "structure": {"cell": {"a": 6.449, "c": 15.844}, "sites": [["Hf", "9d", 0.5, 0, 0.5], ["Zr", "3a", 0, 0, 0], ["Zr", "3b", 0, 0, 0.5], ["Zr", "9e", 0.5, 0, 0], ["N", "6c", 0, 0, 0.2462], ["N", "18h", 0.1641, 0.8359, 0.0859]], "relaxed_in": "r²SCAN", "starting_structure": "a calculated one from the Alexandria database"}, "ground_state": {"method": "r²SCAN", "program": "dft", "energy_above_hull_meV_per_atom": 41, "magnetic_order": "none"}, "notes_on_the_results": {"notes": ["The plasma frequency is 7.57 eV in the ab plane and 7.03 along c, with a root mean square of 7.39. On their own k-mesh, these sums have 0.32 states per eV and atom at the Fermi level.", "The resistivity times λ is 8.03 × 10⁻¹⁶ Ω m² in the ab plane and 8.96 along c, with a harmonic mean of 8.32."]}, "run_times": {"this_property": ["r²SCAN single point with band energies, 16 runs (16 atoms, 6×6×6 k-mesh): from 9 s (bands at 44 k-points) to 82 s (bands at 1,152 k-points) on 16 vCPUs (AMD EPYC), summing to 9.0 min.", "BoltzTraP2, band interpolation and Boltzmann transport, 5 runs (16 atoms, 6 bands): from 14 s (44 irreducible k-points) to 54 s (2,045 irreducible k-points) on 4 vCPUs (Intel Xeon), summing to 2.1 min.", "BoltzTraP2, band interpolation and Boltzmann transport (16 atoms, 6 bands, 5,761 irreducible k-points): 2.8 min on 32 vCPUs (AMD EPYC).", "Together these used 4.0 vCPU-hours."]}}